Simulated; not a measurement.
{"formula": "K4AgMg3F12", "space_group": "Im-3m", "property": "effective masses", "method": {"name": "r²SCAN without spin–orbit coupling or phonons, as the bare bands' conductivity masses, averaged over each edge's carriers at 300 K", "program": "The DFT code and BoltzTraP2 26.3.1"}, "notes": ["The distance to the next band is the least at one k-point, among the states within 0.1 eV of the edge.", "The masses are averaged over magnetic domains.", "A density-of-states mass is that of one band with both spins which would hold as many carriers.", "The moments are held in their order, which a real crystal may have lost at 300 K. Another order, even of nearly the same energy, can halve or double a heavy mass.", "The calculated cell is nearly 4 copies of a smaller one. That folds the bands, so the next band can be the same one, brought from another wavevector.", "The remaining notes are on the crystal's structure and ground state.", "r²SCAN can choose the wrong magnetic order, or give one to a crystal that really has none."], "caution": "Some of these results are doubtful; see the notes after them.", "values": {"electron_mass_mₑ": 24, "electron_density_of_states_mass_mₑ": 7.5, "effective_density_of_conduction_states_at_300_K_per_cm3": 5.2e+20, "distance_to_the_next_conduction_band_of_its_spin_eV": 4.83, "distance_to_the_conduction_bottom_of_the_other_spin_eV": 4.81, "hole_mass_mₑ": 20, "hole_density_of_states_mass_mₑ": 11, "effective_density_of_valence_states_at_300_K_per_cm3": 9.8e+20, "distance_to_the_next_valence_band_of_its_spin_eV": 1.29, "distance_to_the_valence_top_of_the_other_spin_eV": 0.39}, "structure": {"cell": {"a": 8.16}, "sites": [["K", "8c", 0.25, 0.25, 0.25], ["Ag", "2a", 0, 0, 0], ["Mg", "6b", 0, 0.5, 0.5], ["F", "12d", 0.25, 0, 0.5], ["F", "12e", 0.2645, 0, 0]], "relaxed_in": "r²SCAN", "starting_structure": "a calculated one from the Alexandria database"}, "ground_state": {"method": "r²SCAN", "program": "dft", "energy_above_hull_meV_per_atom": 35, "magnetic_order": "ferromagnetic", "kind_of_order_is_decided_in_this_method": false}, "notes_on_the_results": {"notes": ["The gap of these bands, 0.66 eV, is well under HSE06's, 2.54, so their edges may be other states than the real ones, or have other shapes.", "The remaining notes are on the crystal's structure and ground state.", "The magnetic order is undecided, since the lowest states are too close to rank with confidence. The spins lie 7.1 Å or more apart and hardly couple, so they would be paramagnetic at all but the lowest temperatures.", "A distortion to a lower symmetry strains the crystal by up to 1.8% and shifts atoms by up to 0.07 Å, which is averaged out in the structure that is given.", "Without a U, the gap in r²SCAN of a compound with moments on an open d shell can be several times too narrow."], "on_the_method": {"known_error": "We have no test on magnets or on bands as narrow as its electrons' and holes', whose masses depend strongly on the functional, and whose real carriers often hop as small polarons."}}, "run_times": {"this_property": ["r²SCAN single point with band energies, 5 runs (20 atoms, 192 k-points, spin-polarised): from 13 s (bands at 1 k-point) to 1.9 min (bands at 320 k-points) on 16 vCPUs (Intel Xeon), summing to 4.4 min.", "BoltzTraP2, band interpolation and Boltzmann transport (20 atoms, 3 bands, 86 irreducible k-points): 4 s on 4 vCPUs (AMD EPYC).", "Together these used 71 vCPU-minutes."]}}